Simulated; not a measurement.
{"formula": "La6CoRu2Au", "space_group": "R3", "property": "Mössbauer parameters", "of": {"nucleus": "197Au"}, "method": {"name": "r²SCAN", "program": "dft", "known_error": "Those of linear gold(I) were 11 to 38% too small, and those of square-planar gold(III) up to 1.9 mm/s off, most of all where the measured one is near zero."}, "notes": ["Spin–orbit coupling is left out, which can move the gradients at and beside Au. In our tests it moved some heavy elements' by next to nothing, and Bi's in Bi₂Se₃ by over half.", "The line was fitted to shifts from −1.47 to +2.45 mm/s, so one outside that range may be further off.", "The remaining notes are on the crystal's structure and ground state.", "r²SCAN puts the magnetic metals Cr, Fe and Co too low in energy beside many of their compounds, so one that has been made can seem unstable, most of all where that element is among its competing phases."], "structure": {"cell": {"a": 7.192, "c": 19.664}, "sites": [["La", "9b", -0.0005, 0.6415, 0], ["La", "9b", 0.0019, 0.3531, 0.1736], ["Co", "3a", 0, 0, 0.595], ["Ru", "3a", 0, 0, 0.2435], ["Ru", "3a", 0, 0, 0.7527], ["Au", "3a", 0, 0, 0.0875]], "relaxed_in": "r²SCAN", "starting_structure": "a calculated one from the Alexandria database"}, "values": {"sites": {"Au": {"isomer_shift_mm_per_s": null, "quadrupole_splitting_mm_per_s": -2.31, "Vzz_1e21_V_per_m2": -21.8, "asymmetry": 0, "Vzz_axis": "along c (towards a neighbouring Ru)"}}}, "ground_state": {"method": "r²SCAN", "program": "dft", "energy_above_hull_meV_per_atom": 128, "magnetic_order": "none"}, "notes_on_the_results": {"notes": ["The parameters are for atoms at rest. Velocities are for the γ ray of 77.3 keV. The splitting has the sign of eQVzz, for the ground level's tabulated quadrupole moment Q of +547 mb (Stone, IAEA, INDC(NDS)-0833, 2021).", "At Au the isomer shift comes out as +8.66 mm/s.", "By Löwdin's projections in the DFT code, Au's d orbitals hold 9.58 electrons, and dxy + dx²−y² − (dxz + dyz)/2 − dz² is +0.01, with z along the axis of Vzz. These counts move charge from anions to cations, so they compare only between sites with like neighbours, and to about 0.03 electron. A positive imbalance makes Vzz more positive, but uneven p orbitals, which aren't counted, often outweigh it.", "The isomer shift is against a source in Pt, from the density at the nucleus by a straight line that is fitted to the measured shifts of 12 sites. It misses those by nearly a fifth of their range, so the shift isn't given as a value."]}, "run_times": {"this_property": ["r²SCAN single point with electric field gradients (10 atoms, 12×12×12 k-mesh): 3.6 min on 16 vCPUs (Intel Xeon).", "r²SCAN single point with electric field gradients on a coarser k-mesh as a check (10 atoms, 9×9×9 k-mesh): 2.7 min on 4 vCPUs (Intel Xeon).", "r²SCAN single point (10 atoms, 7×7×7 k-mesh): 27 s on 16 vCPUs (AMD EPYC).", "Together these used 76 vCPU-minutes."]}}